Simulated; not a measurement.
{"fragment": "SiBr2I2", "formula": "SiBr2I2", "face": "HfSi(210)", "about": "Part of a network of reactions for the thermal atomic layer deposition of HfSi on itself. The slab was cut from the crystal at rev-vdW-DF2's lattice (a = 6.878, b = 3.778, c = 5.234 Å), and is 6.0 Å thick, with its lowest 42% of atoms held and Si outermost. In rev-vdW-DF2 it had the lowest surface energy of 39 endings of 9 low-index faces that aren't polar, each in its smallest cell, at chemical potentials midway between those of the film's equilibria with its two neighbouring solids. In rev-vdW-DF2's tests of this slab with Cl, CO and an adatom, a finer k-mesh than the energies' moved an energy of adsorption by up to 0.004 eV (0.2%), a wider cell (where the site was the same) by 0.009 eV (0.5%), and more held layers by 0.07 eV (4.1%), where the percentages are of those energies' mean size.", "method": "Plane-wave PAW DFT. rev-vdW-DF2 made the structures and vibrations, from starts that learned potentials proposed, and r²SCAN+rVV10, optB88-vdW and RPBE are single points on those structures. optB88-vdW is close kin to rev-vdW-DF2, so their agreement shows little, and RPBE has no dispersion, so it binds large fragments too weakly. A star marks what is adsorbed. Each fragment is alone in its cell on a clean face, where a film that grows is crowded and rough. Energies are electronic, with no zero-point energy unless they say so. The slab is Hf24Si24, with its lowest 20 atoms held, in a cell of 1.07 nm² by 22.5 Å, with a dipole correction. Its k-mesh is 2×2 shifted for structures and 3×3 for energies, which are extrapolated from a Gaussian smearing of 0.2 eV. Each energy had a search for lower electronic states. rev-vdW-DF2's also tested for a magnet, and the other methods have spin only where it found one. Free molecules and solids were relaxed in rev-vdW-DF2 too, in cells and meshes of their own, and each method has one cutoff for them and the slab. Atoms count as bonded within 1.22 times the sum of their covalent radii plus 0.1 Å, and hollows of different stacking aren't told apart. Wavenumbers are with the slab held still, so by the reduced mass the stretch of a bond to one of its atoms is too low, by up to about half where that atom is much the lighter.", "search": "The learned potential PET-MAD relaxed 112 starts, which were made by bringing the free molecule down onto the face, and as that could put its centre on the slab, 72 more that were docked. It then tried 96 changes to the lowest. Another learned potential relaxed 144 more starts. DFT relaxed 3 of the proposed structures.", "known_errors": ["Against 9 binding energies of H, O and small molecules on Ru, Rh and Ir, derived from measurements, the mean absolute error was 0.33 eV (29% of the mean size) in rev-vdW-DF2, 0.49 (43%) in r²SCAN+rVV10, 0.33 (29%) in optB88-vdW and 0.29 (25%) in RPBE. In rev-vdW-DF2, all of them were too strong. RPBE's error is mostly that of NH₃ and two alkanes, which it binds too weakly or not at all. In rev-vdW-DF2, 7 differences between them of over 0.2 eV (0.61 on average) were 25% off, and 100% had the right sign. So rev-vdW-DF2 missed our pass mark (0.2 eV and 25%, with differences under 50% off and 85% right in sign). Trends between faces are barely tested. No measured case had a halogen, a precursor or a large ligand, or was on Mo or a compound.", "A random 75 early fragments were searched again, about three times as hard and from another seed. In rev-vdW-DF2 that found a state over 0.1 eV lower (3% of a mean formation energy) in 6 of them, by at most 0.8 eV. The larger ones among them had had about 50 to 65 starts on PET-MAD, where later ones have 112."], "first_starts_that_became_something_else_on_PET-MAD": {"SiBr2I* + I*": 25, "SiBrI* + Br* + I*": 23, "SiBrI2* + Br*": 16, "SiBr2* + 2 I*": 6, "others": 12}, "adsorption_energy_eV": {"reaction": "SiBr2I2(g) → SiBr2I2*", "rev-vdW-DF2": -3.22, "r²SCAN+rVV10": -3.03, "optB88-vdW": -3.32, "RPBE": -1.27, "range": "2.05 eV, 76% of their mean size (0.29 eV without RPBE)", "signs": "agree"}, "formation_energy_eV": {"reaction": "2 HBr(g) + SiH4(g) + 2 HI(g) → SiBr2I2* + 4 H2(g)", "rev-vdW-DF2": -6.04, "r²SCAN+rVV10": -5.96, "optB88-vdW": -6.22, "RPBE": -3.74, "range": "2.48 eV, 45% of their mean size (0.26 eV without RPBE)", "signs": "agree"}, "desorption": {"about": "Whole, by detailed balance with an ideal gas, assuming that every collision sticks with no barrier, on 15 sites a nm². It may react sooner. The adsorbate's atoms vibrate harmonically on a rigid slab, with imaginary modes and those under 50 cm⁻¹ raised to that, which understates the entropy of what is loosely bound.", "°C": [200, 300, 400], "rev-vdW-DF2_zero_point_change_on_adsorbing_eV": -0.03, "free_energy_of_adsorption_at_10_Pa_eV": {"rev-vdW-DF2": [-1.92, -1.66, -1.41], "r²SCAN+rVV10": [-1.73, -1.47, -1.22], "optB88-vdW": [-2.02, -1.77, -1.51], "RPBE": [0.02, 0.28, 0.54]}, "log10_rate_constant_per_s": {"rev-vdW-DF2": [-16.9, -11.1, -7.0], "r²SCAN+rVV10": [-14.9, -9.4, -5.6], "optB88-vdW": [-18.0, -12.0, -7.8], "RPBE": [3.8, 6.0, 7.5], "range": [21.8, 18.0, 15.3], "range_without_RPBE": [3.1, 2.6, 2.2]}}, "in_rev-vdW-DF2": {"bonded": "Br to 2 Hf (×2); Si to 1 Si; I to 1 Hf (×2)", "bonds_to_the_slab_Å": {"Br1–Hf(s)": [2.92, 2.93], "Si2–Si(s)": [2.43], "Br3–Hf(s)": [2.86, 2.98], "I4–Hf(s)": [2.88], "I5–Hf(s)": [2.9]}, "own_bonds_Å": {"Br1–Si2": 2.85, "Si2–Br3": 2.83, "Si2–I4": 2.81, "Si2–I5": 3.1}, "bader_charge_e": -1.5, "bader_charges_e": {"Br1": -0.57, "Si2": 0.58, "Br3": -0.59, "I4": -0.44, "I5": -0.48}, "work_function_eV": {"clean": 4.4, "with_it": 4.82}, "d_band_centre_of_the_bonded_atoms_when_clean_eV": 1.41, "largest_move_of_a_slab_atom_Å": 0.22, "wavenumbers_cm-1": "28 31 40 47 55 74 79 95 98 106 111 117 135 172 257", "poses_and_their_eV_above_it_on_the_structures_mesh": [["Br to 2 Hf (×2); Si to 1 Si; I to 1 Hf (×2)", 0.0], ["Br to 2 Hf (×2); Si to 1 Si; I to 1 Hf; I to 2 Hf", 0.18]], "structure_Å": "Br1 0.00 0.00 1.82; Si2 2.65 -0.94 2.26; Br3 1.39 -3.43 1.78; I4 3.72 1.64 2.57; I5 5.37 -2.42 2.45; Hf(s) 0.46 1.22 -0.81; Hf(s) -0.12 -2.07 -0.24; Si(s) 2.31 -0.75 -0.14; Hf(s) 2.85 -3.47 -0.83; Hf(s) 3.83 1.49 -0.31; Hf(s) 6.14 -3.20 -0.24"}, "doubts": ["Some of these results are doubtful; see the notes after them."], "notes_on_the_results": {"doubts": ["In DFT 1 of its 3 starts didn't stay whole, and the lowest of those became SiBr2I* + I*, so this minimum may be a high and short-lived one, whose energy is no guide to how strongly the face binds it."]}, "run_times": ["a search for a fragment's poses with the learned potential PET-MAD (53 atoms): 509 s on 16 vCPUs (AMD EPYC).", "relaxations with a learned potential, and not DFT (53 atoms): 17 s on one shared H100.", "rev-vdW-DF2 relaxation of a slab, 4 runs (48 to 53 atoms): 43 to 121 s each on 16 vCPUs (AMD EPYC, Intel Xeon).", "rev-vdW-DF2 single point on a slab, with a search for lower electronic states, 3 runs (48 to 53 atoms): 25 to 251 s each on 16 vCPUs (Intel Xeon).", "r²SCAN+rVV10 single point on a slab, with a search for lower electronic states, 2 runs (48 to 53 atoms): 90 to 749 s each on 16 vCPUs (AMD EPYC, Intel Xeon).", "optB88-vdW single point on a slab, with a search for lower electronic states, 2 runs (48 to 53 atoms): 50 to 64 s each on 16 vCPUs (AMD EPYC, Intel Xeon).", "RPBE single point on a slab, with a search for lower electronic states, 2 runs (48 to 53 atoms): 24 to 53 s each on 16 vCPUs (AMD EPYC, Intel Xeon).", "rev-vdW-DF2 force constants of an adsorbate by finite differences in the DFT code (53 atoms): 414 s on 16 vCPUs (AMD EPYC)."]}